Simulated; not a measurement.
{"formula": "Na4MnIn3Se8", "space_group": "R-3m", "property": "magnetocrystalline anisotropy and orbital moments", "method": {"name": "r²SCAN with spin–orbit coupling, in the projected form, by second variation, summed by tetrahedra", "program": "dft", "known_error": "On 20 ferromagnetic metals in our tests, given their measured structures and orders, it had the measured easy direction for 16 and the anisotropy constant within a factor of two for 10, but another order can reverse its sign. r²SCAN has no unique form for spins that can tilt. On 60 random magnets with small cells, in the DFT code but with smearing, older PAW data and coarser k-meshes, the spin–orbit part in its multicollinear form, which we trust less, differed from the projected form's by a median of 21%, and had the other sign for 6. In the projected form, second variation came within 10% of self-consistent runs for 56 of the 58 of those that had both."}, "notes": ["The anisotropy is for 0 K, and includes the dipolar energy. We haven't tested the orbital moments against measurements.", "An element's sites are numbered as they come in the structure.", "The remaining notes are on the crystal's structure and ground state.", "Without a U, r²SCAN can turn an insulating sulfide or selenide with moments into a metal, as r²SCAN did GaV₄S₈ in our tests, though most such metals had no gap in HSE06 either.", "r²SCAN can give a metal moments that are too large, or that the real one lacks, and can choose the wrong order."], "caution": "Some of these results are doubtful; see the notes after them.", "values": {"anisotropy_constant_MJ_per_m3": -0.025, "anisotropy_energy_meV_per_magnetic_atom": -0.059, "easy_plane_at_right_angles_to": "c", "direction_is_clear_of_the_k_point_error": false, "spin_magnetisation_T": 0.12, "orbital_moments_μB": {"spins along c": {"Mn": 0.018, "Se2": 0.008}, "spins along a": {"Mn": 0.017, "Se2": 0.006}}}, "structure": {"cell": {"a": 7.902, "c": 20.849}, "sites": [["Na", "3a", 0, 0, 0], ["Na", "9e", 0.5, 0, 0], ["Mn", "3b", 0, 0, 0.5], ["In", "9d", 0.5, 0, 0.5], ["Se", "6c", 0, 0, 0.2409], ["Se", "18h", 0.1616, 0.8384, 0.5722]], "relaxed_in": "r²SCAN", "starting_structure": "a calculated one from the Alexandria database"}, "ground_state": {"method": "r²SCAN", "program": "dft", "energy_above_hull_meV_per_atom": 13, "magnetic_order": "ferromagnetic"}, "notes_on_the_results": {"notes": ["Spin–orbit coupling is added to the collinear state by second variation. In r²SCAN the spin moments within atomic spheres are Mn 4.08, Se2 −0.05 μB.", "The spins come out lying in the plane at right angles to c. Along c they cost 0.059 meV per magnetic atom more, so K = −0.0251 MJ/m³, to within about 0.0193 from the k-points and how they are summed. K is too near its error, so which direction is easier isn't settled.", "In meV per magnetic atom, the energy along a less that along c is made of −0.009 from spin–orbit coupling in second variation with smearing, −0.048 from removing the smearing and −0.002 from the dipolar fields between the atoms (without a sample's shape). Half the change in each element's spin–orbit energy is Na −0.001, Mn −0.007, In +0.001, Se −0.013. That splits what two elements cause together equally between them, and would add up to the first part if second order were exact. Here the shares add up to −0.019, which is far from it, so they are at best a rough guide to which element causes the anisotropy.", "Orbital moments are means over a site's atoms, projected on orthogonalised (Löwdin) atomic orbitals, in second variation, and positive where parallel to the atom's spin.", "The anisotropy field 2|K|/M would be 0.51 T, but no field, magnetic hardness or energy product is given as a value, since K's sign isn't settled.", "The dipolar part is summed over the spin density of the run without spin–orbit coupling. It leaves out each atom's field on itself, taking an atom to be all the points that lie nearest to it.", "In its projected form, r²SCAN sees the spin density only along the direction that is being tested, so a tilt of the spins away from that direction has no exchange field.", "By the DFT code's own check, second variation's spin–orbit part may be off even in sign, through terms of higher order in the coupling or too coarse a k-mesh.", "The finest k-mesh has 1,000 points. The directions' energies are summed on it by tetrahedra, which have no smearing but converge more slowly with the k-mesh. The density, the spin and orbital moments and the elements' shares have a Gaussian smearing of 0.1 eV. The PAW data and the cutoff, of 528 eV, are the defaults of the DFT code.", "The remaining notes are on the crystal's structure and ground state.", "The Mn ions lie on a symmetry axis and, by a rough count from the net moment, may have their d level partly filled. Uniform strains that split it led to no clearly lower state, but no run started from a Jahn–Teller distortion that alternates from ion to ion. So r²SCAN could have missed a gap that needs such a distortion, or an order of the orbitals or charges.", "The ground state's Fermi level lies about 0.3 eV below a gap of about 0.5 eV, with 1 hole between them for every 16 atoms."]}, "run_times": {"this_property": ["r²SCAN single point (16 atoms, 5×5×5 k-mesh, spin-polarised): 40 s on 4 vCPUs (Intel Xeon).", "NumPy and SciPy, dipolar sum over the spin density: 18 s on 4 vCPUs (Intel Xeon).", "r²SCAN single point with force-theorem magnetic anisotropy, continued from the converged state (16 atoms, 5×5×5 k-mesh, 10×10×10 k-mesh for the non-self-consistent bands, spin-polarised): 5.2 min on 4 vCPUs (Intel Xeon).", "Together these used 25 vCPU-minutes."]}}